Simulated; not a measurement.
{"material": "amorphous Ge₃₆As₁₆Te₃₁Se₁₇", "nominal_atomic_percent": {"As": 16.0, "Ge": 36.0, "Se": 17.0, "Te": 31.0}, "how_its_cells_were_made": "A learned potential (a NEP) cooled 6 melts of about 100 atoms (starting temperature 1200 K) at 0.7 K/ps, under 0.3 GPa, and another, PET-MAD, annealed them. VASP, in r²SCAN+rVV10 without spin, then relaxed each glass's atoms and volume at 0 K. The melts were cooled under a load, which was chosen to bring six trial glasses near their measured densities. So fast a quench leaves more disorder than a real glass has, and the composition may really crystallise or unmix.", "cells": 6, "density": {"method": "The volume that VASP's r²SCAN+rVV10 gave after the learned potential's quench.", "known_error": "It was about 4% under the measured density in 32 chalcogenide glasses and films.", "g_per_cm3": 5.07}, "thermal_conductivity": {"method": "Calculated by the harmonic theory of Allen and Feldman, in r²SCAN+rVV10 without spin, by our plane-wave PAW DFT code. That relaxed each cell's atoms again at its volume, to 0.003 eV/Å, and found its force constants by perturbation theory, at 300 eV and Γ. They were interpolated to 4×4×4 wavevectors, with the long-ranged forces of the Born charges. Those forces are left out in cells 1, 2, 3 and 6, where the filled and empty levels at that k-point, which may be a defect's, lie within 0.5 eV, and the levels there are smeared by 0.05 eV. A mode's diffusivity sums its couplings to the others by the heat flux, and we gave that sum's delta function a Gaussian's standard deviation of 0.37 meV, which is four spacings of the lower half of the modes. The modes have Bose–Einstein statistics, and the structure is frozen at every temperature. Anharmonicity, the long free paths of sound waves, any electrons' heat and a film's interfaces are left out.", "known_error": "It usually reads low, and it failed its check on changes. For about 35 chalcogenide glasses and films at room temperature, it gave a median of about 0.75 of the measured value, and 0.6 to 1.15 for eight in ten. Most bulk selenides read about 0.7, as did Ge₂Sb₂Te₅, the best-measured film, while one laboratory's films and two Te-rich glasses mostly read high. It followed the changes among bulk Ge–Ga–Se glasses, but among like tellurides it did worse than assuming none. Other temperatures are unchecked, and many such glasses soften or crystallise below 600 K.", "numerical_tests": "In tests on about ten chalcogenide cells, another k-point moved the value at 300 K by up to 4%, and the recommended 500 eV by about 1% at most. Leaving out the Born charges' forces lowered it by 2 to 6%. VASP's force constants, with our own sum, gave 7% more in one cell. Twice the atoms moved GeSe₂'s by −1 ± 3%.", "cautions": ["Some of these results are doubtful; see the notes after them."], "at_300_k_w_per_m_k": 0.154, "its_standard_error_over_the_cells": 0.002, "by_cell_at_300_k_w_per_m_k": {"1": 0.154, "2": 0.154, "3": 0.153, "4": 0.152, "5": 0.163, "6": 0.149}, "thermal_diffusivity_at_300_k_mm2_per_s": 0.116, "by_temperature_w_per_m_k": {"100 K": 0.142, "150 K": 0.149, "200 K": 0.152, "250 K": 0.153, "300 K": 0.154, "400 K": 0.155, "500 K": 0.155, "600 K": 0.156}, "notes_on_the_results": {"cautions": ["In cell 6, some interpolated modes away from Γ are imaginary, and are left out."]}}, "minimum_thermal_conductivity": {"method": "Cahill and Pohl's formula, for comparison, with the speeds of sound from Voigt's averages of VASP's r²SCAN+rVV10 elastic constants. For those a learned potential proposed how the ions follow a strain.", "known_error": "It reads high. For about 35 chalcogenides, the value at 300 K was a median 1.3 times the measured one, and 1.1 to 2.1 for eight in ten. Such cells' Young's moduli average about 14% under the measured ones, so the speeds are probably a little low.", "longitudinal_and_transverse_speeds_km_per_s": [2.55, 1.42], "at_300_k_w_per_m_k": 0.31, "at_high_temperature_w_per_m_k": 0.31}, "thermodynamics": {"method": "Our harmonic sums over the same r²SCAN+rVV10 modes of our DFT code, at constant volume.", "known_error": "They weren't checked against measurements. They leave out anharmonicity, expansion, the glass transition and the configurational entropy.", "heat_capacity_j_per_g_k": {"100 K": 0.2, "150 K": 0.233, "200 K": 0.249, "250 K": 0.257, "300 K": 0.262, "400 K": 0.267, "500 K": 0.269, "600 K": 0.271}, "vibrational_entropy_at_300_k_j_per_k_and_mole_of_atoms": 42.5, "zero_point_energy_mev_per_atom": 24.4}, "vibrations": {"method": "Our sums over the same harmonic r²SCAN+rVV10 modes and Allen–Feldman diffusivities of our DFT code, with the cells pooled. A participation ratio is 1 where all atoms share a mode's energy equally.", "known_error": "They weren't checked against measurements. In four cells of various glasses, VASP's wavenumbers agreed within about 5 cm⁻¹ (root mean square). So small a cell describes the lowest band poorly, and overstates a localised mode's participation ratio.", "columns": ["per cent of the modes", "their mean diffusivity in mm²/s", "per cent of the conductivity at 300 K", "their mean participation ratio at Γ", "per cent of the infrared intensity at Γ, by the Born charges of cells 4 and 5"], "by_wavenumber_per_cm": {"0 to 20": [1.9, 0.582, 9.7, 0.31, 0.3], "20 to 40": [8.4, 0.307, 23.2, 0.39, 2.4], "40 to 60": [12.1, 0.216, 23.5, 0.44, 3.3], "60 to 80": [12.6, 0.168, 18.9, 0.46, 5.2], "80 to 100": [10.9, 0.119, 11.5, 0.43, 7.3], "100 to 120": [6.5, 0.069, 4.0, 0.31, 4.9], "120 to 140": [4.5, 0.037, 1.4, 0.19, 9.0], "140 to 160": [6.2, 0.034, 1.9, 0.19, 8.9], "160 to 180": [5.7, 0.024, 1.2, 0.14, 11.6], "180 to 200": [6.0, 0.024, 1.2, 0.13, 9.9], "200 to 220": [6.9, 0.027, 1.5, 0.16, 10.8], "220 to 240": [6.6, 0.018, 1.0, 0.12, 10.0], "240 to 260": [5.9, 0.015, 0.7, 0.1, 7.1], "260 to 280": [3.8, 0.009, 0.3, 0.07, 6.0], "280 to 300": [1.8, 0.004, 0.1, 0.05, 2.1], "300 to 320": [0.2, 0.001, 0.0, 0.03, 1.2]}}, "run_times": ["r²SCAN+rVV10 relaxation, perturbation theory and Allen–Feldman sums in our DFT code, 4 runs (100 atoms): 873 to 1,135 s each on 16 vCPUs (AMD EPYC).", "r²SCAN+rVV10 relaxation, perturbation theory with a field and Allen–Feldman sums in our DFT code, 2 runs (100 atoms): 1,030 to 1,133 s each on 16 vCPUs (AMD EPYC)."]}